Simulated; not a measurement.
{"formula": "Cs2NaFeH6", "space_group": "P-3m1", "property": "magnetic ordering temperature, exchange couplings and magnons", "method": {"name": "r²SCAN fit to collinear orders' energies, with a classical Monte Carlo", "program": "The DFT code and UppASD 6.0.2", "known_error": "On insulators in our tests, it came within a quarter of the measured ordering temperature for 8 of 17, and was mostly too high."}, "notes": ["These values belong to the calculated collinear order, which may well not be the real one, and another order would have others.", "The couplings are from the energies of collinear orders, with the relaxed crystal held. 12 runs were made, in cells of up to 40 atoms. The k-meshes have 12 to 36 points. The order's distortion, which is averaged out of the structure, is left out of these runs too. It lowers the calculated order, so the model can understate that order's stability and its ordering temperature.", "The Curie–Weiss temperature is much rougher than an ordering temperature, and can have the wrong sign where couplings compete.", "With the same couplings, quantum spins S would have mean-field and Curie–Weiss temperatures (S + 1)/S times as large as these classical ones.", "For Cr, Mn, Fe and Ni, r²SCAN's couplings are about 1.2 to 2.2 times too strong (judging by Alaei et al., arXiv:2504.15764). Classical spins order too low, which partly hides that in the temperature.", "The remaining notes are on the crystal's structure and ground state.", "r²SCAN can choose the wrong magnetic order, or give one to a crystal that really has none.", "r²SCAN puts the magnetic metals Cr, Fe and Co too low in energy beside many of their compounds, so this crystal's energy above the hull may be too high."], "caution": "Some of these results are doubtful; see the notes after them.", "structure": {"cell": {"a": 6.245, "c": 5.502}, "sites": [["Cs", "2d", "1/3", "2/3", 0.2948], ["Na", "1a", 0, 0, 0], ["Fe", "1b", 0, 0, 0.5], ["H", "6i", 0.1223, 0.8777, 0.6706]], "relaxed_in": "r²SCAN", "starting_structure": "a guess, made by putting other elements into another crystal's structure, and relaxing or resizing it with learned potentials"}, "values": {"neel_temperature_K": null}, "ground_state": {"method": "r²SCAN", "program": "dft", "energy_above_hull_meV_per_atom": 1, "magnetic_order": "antiferromagnetic", "kind_of_order_is_decided_in_this_method": false}, "notes_on_the_results": {"notes": ["Those differ slightly, which adds to the error of any difference between the runs, and can by itself fail a check.", "The fit is too poor for any of the figures below to be given as a value. Such a misfit comes from couplings of more than two spins, from orbitals that are filled differently in different orders, or from longer couplings than could be fitted.", "They are fitted to E = −Σ J e·e over pairs of unit vectors, so a positive J favours parallel spins. There are 3 couplings, out to 8.3 Å, which take in those of longer bonds. Of the couplings, 1 is too small to tell from none, and taken as none. The fit misses the energies by 14 meV per spin, where those energies span 97 meV per spin. The spins are Fe 1.0 μB, by the orders' net moments.", "The chief couplings in meV, each with the first atom's number of such neighbours and how their spins lie: Fe–Fe +11.2 (6 at 6.24 Å, 67% opposed), −6.5 (12 at 8.32 Å, 33% opposed).", "All of one atom's couplings add up to: Fe −48.5 meV. In such a sum each counts as positive where it favours this order. In the model, parallel spins lie 19 meV per spin below this order, with the structure held.", "Cooled in UppASD, the model ends in another collinear order, 97 meV per spin below this order. In that state the Fe–Fe pairs at 6.24 Å that are opposed in this order have a mean cosine of +1.00, and the Fe–Fe pairs at 8.32 Å that are parallel in this order have a mean cosine of −1.00.", "In a classical Monte Carlo (UppASD) the cooled state orders at 477 K, against 563 K in mean field. That state isn't the collinear order that was calculated. The Curie–Weiss temperature is −44 K for these classical spins.", "The remaining notes are on the crystal's structure and ground state.", "The magnetic order is undecided, since the lowest states are too close to rank with confidence.", "In its magnetic order, a distortion strains the crystal by up to 0.3% and shifts atoms by up to 0.04 Å, which is averaged out in the structure that is given.", "Without a U, the gap in r²SCAN of a compound with moments on an open d shell can be several times too narrow."]}, "run_times": {"this_property": ["r²SCAN single point, 4 runs (20 atoms, spin-polarised): from 21 s (30 k-points) to 34 s (24 k-points) on 4 vCPUs (Intel Xeon), summing to 1.8 min.", "r²SCAN single point, 6 runs (40 atoms, spin-polarised): from 11 s to 29 s (both of those: 16 k-points) on 16 vCPUs (Intel Xeon), summing to 1.9 min.", "r²SCAN single point, 2 runs (20 atoms, 36 k-points, spin-polarised): 32 to 61 s each on 4 vCPUs (Intel Xeon).", "UppASD, classical Heisenberg Monte Carlo temperature scan with the model's ground state (2 spins and 18 couplings per cell, supercells of some thousands of spins): 34 s on 16 vCPUs (AMD EPYC).", "Together these used 54 vCPU-minutes."]}}